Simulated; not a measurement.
{"formula": "CaB2C2", "space_group": "I4/mcm", "property": "surface energy and band edges", "of": {"face": "(0 0 1)", "termination": "half a plane of Ca, with B2C2 at 1.85 Å beneath it as cut"}, "method": {"name": "r²SCAN on a slab", "program": "dft", "known_error": "We haven't tested such a face's values against measurement."}, "notes": ["Those differ slightly, which adds to the error of any difference between the runs, and can by itself fail a check.", "The surface stress is rough: in our test on one face of a metal, it went from 0.8 to 1.9 N/m with the mesh and the thickness.", "The cut leaves half of one plane on each side, and a face that ends in a whole plane can have very different values.", "The cut breaks 28.0 Ca–C (2.73 Å) bonds per nm², for the two new faces together.", "The slab is bare and stoichiometric. A learned potential (PET-OMat) chose its cut and starting positions, from which r²SCAN relaxed it, with its middle held. A reconstruction may have been missed."], "caution": "Some of these results are doubtful; see the notes after them.", "values": {"surface_energy_J_per_m2": 1.39, "ionisation_energy_eV": null, "electron_affinity_eV": null, "tensile_surface_stress_averaged_over_directions_N_per_m": -0.5, "outer_atoms_move_out_from_slab_middle_A": {"Ca": -0.39}}, "structure": {"cell": {"a": 5.346, "c": 7.391}, "sites": [["Ca", "4a", 0, 0, 0.25], ["B", "8h", 0.1385, 0.6385, 0], ["C", "8h", 0.3404, 0.8404, 0]], "relaxed_in": "r²SCAN", "starting_structure": "a calculated one from the Materials Project", "slab": {"atoms": 50, "thickness_A": 18.5, "surface_cell": {"a": 5.35, "b": 5.35, "gamma": 90.0}}}, "ground_state": {"method": "r²SCAN", "program": "dft", "energy_above_hull_meV_per_atom": 0, "magnetic_order": "none"}, "notes_on_the_results": {"notes": ["The slab holds its electrons so weakly that some spill across the vacuum. So its levels are unreliable, and aren't given as values.", "The face has states of its own at the Fermi level. Moments or a larger reconstruction could open a gap and lower the energy.", "The remaining notes are on the crystal's structure and ground state.", "At its size, the gap in r²SCAN is typically 20 to 40% too narrow, by our tests, and can be under half the real one."]}, "run_times": {"this_property": ["The learned potential PET-OMat, first guess at the structure, which DFT may not use (10 atoms): 11 s on 4 vCPUs (Intel Xeon).", "The learned potential PET-OMat, screening and relaxations of candidate slabs, 3 runs (at most 128 atoms): from 55 s (1 face) to 5.5 min (12 faces) on 16 vCPUs (AMD EPYC), summing to 8.2 min.", "r²SCAN relaxation in a fixed cell, 7 runs (cell with vacuum): from 13 s (30 atoms, 25 k-points, 5 steps) to 30 s (80 atoms, 15 k-points, 4 steps) on 16 vCPUs (AMD EPYC), summing to 2.5 min.", "r²SCAN single point, 2 runs (121 k-points, cell with vacuum): 17 s (30 atoms) and 48 s (50 atoms) on 16 vCPUs (AMD EPYC).", "r²SCAN single point, 7 runs: from 10 s (30 atoms, 16 k-points, cell with vacuum) to 38 s (80 atoms, 24 k-points, cell with vacuum) on 16 vCPUs (AMD EPYC), summing to 2.3 min.", "r²SCAN single point, 2 runs (10 atoms): 10 s (288 k-points) and 18 s (384 k-points) on 4 vCPUs (AMD EPYC).", "r²SCAN single point with band energies (50 atoms, 121 k-points, bands at 20 k-points, cell with vacuum): 60 s on 16 vCPUs (AMD EPYC).", "r²SCAN single point with band energies, 2 runs (cell with vacuum): 38 s (50 atoms, 36 k-points, bands at 38 k-points) and 1.7 min (80 atoms, 24 k-points, bands at 22 k-points) on 16 vCPUs (AMD EPYC).", "r²SCAN single point with band energies, 2 runs (10 atoms, bands at 1 k-point): 6 s (5×5×5 k-mesh) and 7 s (6×6×6 k-mesh) on 4 vCPUs (AMD EPYC).", "HSE06 single point with band energies (10 atoms, 5×5×5 k-mesh, bands at 6 k-points): 15 s on 16 vCPUs (AMD EPYC).", "HSE06 single point, 2 runs (cell with vacuum): 3.8 min (30 atoms, 16 k-points) and 6.2 min (50 atoms, 6 k-points) on 16 vCPUs (AMD EPYC).", "Together these used 7.5 vCPU-hours.", "These runs were for 3 cuts of its faces together."]}}